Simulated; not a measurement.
{"title": "Ga dissolved in orthorhombic MoN", "series": ["Ga in conducting nitrides, between the sites", "Ga in conducting nitrides, on a metal's site", "Ga in conducting nitrides, on a non-metal's site", "Guests in orthorhombic MoN, between the sites", "Guests in orthorhombic MoN, on the Mo site", "Guests in orthorhombic MoN, on the N site"], "method": "Plane-wave PAW DFT in our DFT code, in a neutral periodic cell of the ideal crystal, of fixed size, at 0 K, with no zero-point energy or spin–orbit coupling. The learned potential PET-OMat-S 1.0 proposed starting structures, and gives none of the values. r²SCAN relaxed them with quicker settings: a 2×2×2 k-mesh, a smearing of 0.2 eV, coarser grids, larger cores for a host's late metals, and plane waves that fade out around 390 eV. r²SCAN's energies are single points at those structures, on a 7×7×6 mesh (interpolated from a coarser one) with that cutoff at 510 eV and a search for lower electronic and magnetic states, and are extrapolated from a smearing of 0.1 eV to none. PBEsol, RPBE and optB86b-vdW gave single points on the coarse mesh, with spin only where r²SCAN has moments and with those structures stretched to each one's own lattice, and take r²SCAN's correction for the mesh.", "definitions": "A solution energy is that of putting one guest atom in the crystal, and is positive where that costs energy. The guest comes from orthorhombic (α) Ga. A removed host atom goes to a reservoir at either of two limits. Each is where the host meets that pure element (body-centred cubic Mo; N₂ gas) or, if that comes first, where the other element's vacancies cost nothing. Each method has its own limits, which are named as in r²SCAN. These are outer bounds, which ignore antisites, the host's other compounds and any that the guest would form. A relaxation volume is by how much the defect would swell the crystal at a fixed shape (which the bulk modulus also assumes), from the cell's pressure. The strain energy is roughly what that swelling would take off the solution energy, and hasn't been taken off. A route's highest saddle includes the making of any vacancy, and so is its activation energy in equilibrium, along its easiest direction. Routes and sites that aren't listed aren't compared, and may be lower.", "known_errors": "These solution energies haven't been checked against measurements. Interstitials' barriers in compounds haven't been checked against measurements. In compounds, activation energies were on average 51% off the measured ones, and 9 of 10 were too high. That misses our mark for the values. In tests, a final mesh 1.6 times as dense moved 9 solution energies by 0.03 eV on average (0.9% of their size, and 0.06 eV at most). Cells of twice the size moved 15 solution energies by 0.05 eV on average (1.4% of their size, and 0.19 eV at most). VASP in our DFT code's place moved 9 solution energies by 0.01 eV on average (0.3% of their size, and 0.03 eV at most).", "doubts": ["Some of these results are doubtful; see the notes after them."], "host": {"name": "orthorhombic MoN", "structure": "MnP type, a distortion of the NiAs stacking, as a model of the hexagonal δ phase, which is unstable at 0 K in r²SCAN", "space_group": "Pnma (62)", "r²SCAN lattice constants, Å": [5.619, 2.854, 5.016], "r²SCAN bulk modulus, GPa": 355, "supercell": "96 sites, at least 10.24 Å from their images", "formation energy, eV per atom": {"r²SCAN": -0.51, "PBEsol": -0.61, "RPBE": -0.22, "optB86b-vdW": -0.59}, "r²SCAN mean Bader charges, e": {"Mo": 1.48, "N": -1.48}, "r²SCAN chemical potentials, in eV from the pure elements'": {"Mo-rich": {"Mo": 0.0, "N": -1.03}, "N-rich": {"Mo": -1.03, "N": 0.0}}}, "sites": {"on the Mo site": {"solution energy, eV": {"against pure Mo": {"r²SCAN": 1.99, "PBEsol": 2.04, "RPBE": 1.96, "optB86b-vdW": 2.08}, "Mo-rich": {"r²SCAN": 1.99, "PBEsol": 2.04, "RPBE": 1.96, "optB86b-vdW": 2.08}, "N-rich": {"r²SCAN": 0.96, "PBEsol": 0.97, "RPBE": 1.52, "optB86b-vdW": 1.01}}, "agreement": "r²SCAN, PBEsol, RPBE and optB86b-vdW put its value against pure Mo from 1.96 to 2.08 eV, a spread of 6% of r²SCAN's value.", "in r²SCAN": {"guest's nearest atoms' distances, Å": {"N": [2.08, 2.12, 2.14, 2.14, 2.15, 2.2]}, "guest's Bader charge, e": 1.66, "guest's Bader volume, Å³": 7.7, "guest's moment, μB": 0.0, "relaxation volume, Å³": -0.5, "those distances in the perfect crystal, Å": {"N": [2.15, 2.18, 2.18, 2.18, 2.18, 2.22], "Mo": [2.65, 2.65]}, "guest's distance from the site, Å": 0.13, "largest move of a host atom, Å": 0.16, "strain energy of the fixed cell, eV": 0.0, "atoms around the guest (x y z from it, Å)": "N 1.26 1.42 -0.85; N 1.32 -1.44 -0.81; N -1.29 -0.03 -1.71; N -1.38 -1.41 0.84; N -1.40 1.41 0.82; N 1.44 0.00 1.67; Mo -2.77 -0.06 -0.15; Mo 2.78 0.06 -0.13; Mo 0.04 1.55 2.46; Mo 0.04 -1.56 2.46; Mo 0.02 2.94 0.13; Mo 0.02 -2.95 0.14; Mo 0.04 -1.52 -2.66; Mo 0.03 1.48 -2.69"}}, "on the N site": {"solution energy, eV": {"against pure N": {"r²SCAN": 5.64, "PBEsol": 5.32, "RPBE": 4.7, "optB86b-vdW": 5.35}, "Mo-rich": {"r²SCAN": 4.61, "PBEsol": 4.11, "RPBE": 4.26, "optB86b-vdW": 4.16}, "N-rich": {"r²SCAN": 5.64, "PBEsol": 5.18, "RPBE": 4.7, "optB86b-vdW": 5.24}}, "agreement": "r²SCAN, PBEsol, RPBE and optB86b-vdW put its value against pure N from 4.70 to 5.64 eV, a spread of 17% of r²SCAN's value.", "in r²SCAN": {"guest's nearest atoms' distances, Å": {"Mo": [2.34, 2.36, 2.36, 2.38, 2.38, 2.39], "N": [2.87, 2.87, 2.88, 2.91, 2.93, 2.97]}, "guest's Bader charge, e": -0.39, "guest's Bader volume, Å³": 12.4, "guest's moment, μB": 0.0, "relaxation volume, Å³": 11.7, "those distances in the perfect crystal, Å": {"Mo": [2.15, 2.18, 2.18, 2.18, 2.18, 2.22]}, "guest's distance from the site, Å": 0.04, "largest move of a host atom, Å": 0.25, "strain energy of the fixed cell, eV": 0.16, "atoms around the guest (x y z from it, Å)": "Mo 1.60 -0.07 1.71; Mo -1.42 1.52 -1.11; Mo -1.40 -1.53 -1.12; Mo -1.38 0.00 1.93; Mo 1.58 1.60 -0.79; Mo 1.57 -1.61 -0.80; N -0.02 2.87 -0.01; N -0.02 -2.87 -0.01; N 0.15 1.42 2.50; N 0.12 -1.43 2.53; N 0.14 1.45 -2.55; N 0.15 -1.47 -2.58; N -2.63 1.44 0.78; N -2.68 -1.44 0.83; N 2.79 -0.01 -1.73; N -2.81 -0.02 -1.75; N 2.98 1.41 0.81; N 3.01 -1.42 0.79"}}, "added, as an interstitial": {"solution energy, eV": {"r²SCAN": 7.78, "PBEsol": 7.2, "RPBE": 7.01, "optB86b-vdW": 7.24}, "agreement": "r²SCAN, PBEsol, RPBE and optB86b-vdW put it from 7.01 to 7.78 eV, a spread of 10% of r²SCAN's value.", "in r²SCAN": {"form": "The guest is on a site of N, 0.1 Å from its centre. Empty or shared site: N (3.3 Å from the guest). An atom of N (2.6 Å from the guest) lies off the sites, 1.36 Å from an atom of N. An atom of N (3.8 Å from the guest) lies off the sites, 1.36 Å from an atom of N.", "guest's nearest atoms' distances, Å": {"Mo": [2.36, 2.36, 2.36, 2.38, 2.39, 2.42], "N": [2.6, 2.8, 2.89, 2.92, 2.94, 2.97, 3.03]}, "guest's Bader charge, e": -0.33, "guest's Bader volume, Å³": 12.3, "guest's moment, μB": 0.0, "relaxation volume, Å³": 21.0, "atoms around the guest (x y z from it, Å)": "Mo 1.45 -0.01 1.86; Mo 1.49 -1.47 -1.11; Mo -1.47 0.31 1.83; Mo -1.51 1.64 -0.85; Mo -1.44 -1.47 -1.22; Mo 1.46 1.59 -1.10; N -2.11 -1.33 0.72; N 0.05 -2.80 -0.06; N -0.10 -1.36 2.55; N 0.07 2.92 -0.02; N -0.01 1.52 2.52; N -0.07 1.50 -2.56; N 0.01 -1.40 -2.69; N 2.71 -1.38 0.75; N 2.72 1.50 0.82; N -2.78 0.07 -1.75; N -2.93 1.45 0.75; N 2.87 0.06 -1.77", "strain energy of the fixed cell, eV": 0.51}}}, "compared": {"Mo-rich": {"lowest of these sites": {"r²SCAN": "Mo site", "PBEsol": "Mo site", "RPBE": "Mo site", "optB86b-vdW": "Mo site"}, "each route's highest saddle over the guest on its lowest site, or in a pair with a vacancy where that lies lower, eV": {"as an interstitial": {"r²SCAN": 7.82, "PBEsol": 7.45, "RPBE": 7.33, "optB86b-vdW": 7.34}, "by Mo vacancies": {"r²SCAN": 3.43, "PBEsol": 3.96, "RPBE": 3.07, "optB86b-vdW": 3.78}}, "such a pair's depth under the lowest site, with its vacancy paid for and with no clusters, eV": {"on Mo sites": {"r²SCAN": -0.34, "PBEsol": -0.47, "RPBE": 0.12, "optB86b-vdW": -0.47}}, "lowest of these routes": {"r²SCAN": "by Mo vacancies", "PBEsol": "by Mo vacancies", "RPBE": "by Mo vacancies", "optB86b-vdW": "by Mo vacancies"}}, "N-rich": {"lowest of these sites": {"r²SCAN": "Mo site", "PBEsol": "Mo site", "RPBE": "Mo site", "optB86b-vdW": "Mo site"}, "each route's highest saddle over the guest on its lowest site, or in a pair with a vacancy where that lies lower, eV": {"as an interstitial": {"r²SCAN": 9.53, "PBEsol": 9.11, "RPBE": 8.21, "optB86b-vdW": 9.02}, "by Mo vacancies": {"r²SCAN": 3.08, "PBEsol": 3.49, "RPBE": 3.07, "optB86b-vdW": 3.31}}, "such a pair's depth under the lowest site, with its vacancy paid for and with no clusters, eV": {"on Mo sites": {"r²SCAN": 0.68, "PBEsol": 0.6, "RPBE": 0.56, "optB86b-vdW": 0.6}}, "lowest of these routes": {"r²SCAN": "by Mo vacancies", "PBEsol": "by Mo vacancies", "RPBE": "by Mo vacancies", "optB86b-vdW": "by Mo vacancies"}}}, "notes_on_the_results": {"doubts": ["With the quicker settings the perfect supercell distorts by itself, and gains 0.07 eV. Its defects may distort it differently, so their energies are uncertain by about that much.", "The route as an interstitial has doubts, which its own record lists.", "The route by Mo vacancies has doubts, which its own record lists."]}, "run_times": ["r²SCAN relaxation of the perfect supercell, in our DFT code (96 atoms): 48 s on 16 vCPUs (AMD EPYC).", "r²SCAN single points at the full cutoff, on the fine mesh with a search for lower electronic states, and on the coarse mesh, in our DFT code (96 atoms): 607 s on 16 vCPUs (AMD EPYC).", "single points in PBEsol, RPBE, optB86b-vdW, in our DFT code (96 atoms): 63 s on 8 vCPUs (AMD EPYC).", "relaxations of a reference crystal or molecule in each functional, in our DFT code, 8 runs (1 to 8 atoms): 6 to 79 s each on 8 vCPUs (AMD EPYC).", "a search for single sites' forms with the learned potential PET-OMat-S 1.0, which only proposes structures, 2 runs (96 atoms): 46 to 51 s each on 4 vCPUs (AMD EPYC).", "r²SCAN relaxations of one site, in our DFT code, 2 runs (96 atoms): 110 to 157 s each on 8 vCPUs (AMD EPYC 9755, Intel Xeon Platinum 8488C).", "r²SCAN single points at the full cutoff, on the fine mesh with a search for lower electronic states, and on the coarse mesh, in our DFT code, 8 runs (96 to 97 atoms): 30 to 40 s each on one H100.", "single points in PBEsol, RPBE, optB86b-vdW, in our DFT code, 3 runs (96 to 97 atoms): 9 to 43 s each on one H100.", "a search for forms and paths with the learned potential PET-OMat-S 1.0, which only proposes structures (97 atoms): 1,847 s on 8 vCPUs (AMD EPYC).", "a stretch of the search for the lowest path, which is many r²SCAN relaxations and elastic bands, in our DFT code (97 atoms): 294 s on one H100."]}